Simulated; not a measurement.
{"formula": "YAlGeO5", "space_group": "C2/c", "property": "Bader charges", "method": {"name": "r²SCAN, with Bader's analysis of the density", "program": "our DFT code", "known_error": "In our tests on over 100 crystals, our DFT code's and VASP's mean charges of an element differed by 0.01 e in the median, and by about 0.3 e at most, in perchlorates, where our DFT code's match a calculation with all the electrons."}, "notes": ["Sites are numbered by element in the order of the structure's list, and are given only where an element's atoms differ by 0.05 e or more.", "A Bader charge is not an oxidation state: in a salt it's usually smaller, and in an alloy it also counts how the atoms share the space.", "Our own script averages the atoms' charges, and gives any maximum of the density on a bond between two like atoms of a non-metal or metalloid to those atoms.", "The remaining notes are on the crystal's structure and ground state.", "The gap in r²SCAN is typically 20 to 30% too narrow, by our tests."], "caution": "The crystal's structure or ground state is in some doubt; see the notes after the results.", "values": {"mean_charges_e": {"Y": 2.29, "Al": 2.6, "Ge": 2.44, "O": -1.47}, "charges_of_unlike_sites_e": {"O1": -1.58, "O2": -1.44, "O3": -1.44}, "mean_basin_volumes_Å3": {"Y": 12.6, "Al": 3.2, "Ge": 7.5, "O": 13.2}}, "structure": {"cell": {"a": 6.518, "b": 8.69, "c": 6.836, "beta": 112.33}, "sites": [["Y", "4e", 0, 0.3208, 0.25], ["Al", "4a", 0, 0, 0], ["Ge", "4e", 0, 0.6771, 0.25], ["O", "4e", 0, 0.0718, 0.25], ["O", "8f", 0.1092, 0.2078, 0.6033], ["O", "8f", 0.1871, 0.4472, 0.9318]], "relaxed_in": "r²SCAN", "starting_structure": "a calculated one from the Alexandria database"}, "ground_state": {"method": "r²SCAN", "program": "our DFT code", "energy_above_hull_meV_per_atom": 65, "magnetic_order": "none"}, "notes_on_the_results": {"notes": ["The remaining notes are on the crystal's structure and ground state.", "The crystal lies 65 meV per atom above another structure of this formula, one from the Materials Project in space group Pbam."]}, "run_times": {"this_property": ["Our DFT code, r²SCAN single point with Bader charges (16 atoms, 245 k-points): 12 s on 16 vCPUs (AMD EPYC)."]}}